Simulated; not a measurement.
{"formula": "Sc6Hf2Zr", "space_group": "P-6m2", "property": "relaxed structure and formation energy", "method": {"name": "r²SCAN", "program": "dft", "known_error": "On alloys and other crystals with few anions or none in our tests, it missed measured formation enthalpies by 0.05 eV per atom and volumes by 1.5% on average. Its competing phases and elements may have used any of our builds. Put on one zero, their energies agreed within 0.13 meV per atom in nine of ten, but about one magnetic run in fifty ended in another state."}, "notes": ["A learned potential took the relaxation's first steps, and DFT finished it. No distortion of lower symmetry was looked for, except any that an order of spins or orbitals brings, so the crystal may be unstable against one.", "The values with spin–orbit coupling rest on a further run, with no atom moved and the spins started along c. All the others leave it out.", "The hull is built from a list of measured and predicted phases of these elements, in the same method. Most of those were relaxed by a learned potential and then loosely by DFT, which in a few left the potential's cell as it was.", "In our tests the cohesive energies of 22 transition metals missed by 0.4 eV per atom on average, and a compound carries its elements' errors in proportion.", "The states at the Fermi level are averaged over about 0.1 eV.", "A label such as Sc1 counts that element's sites, in the structure's order.", "The formation energy is relative to hcp Sc (ferromagnetic in r²SCAN, unlike the real metal; the moments lower that metal by about 40 meV per Sc atom), hcp Hf and ω-Zr (lower in r²SCAN than its usual form).", "Our list of phases has no other structure of this formula, so none was compared."], "caution": "Some of these results are doubtful; see the notes after them.", "structure": {"cell": {"a": 3.256, "c": 23.701}, "sites": [["Sc", "2g", 0, 0, 0.2238], ["Sc", "2g", 0, 0, 0.4352], ["Sc", "2h", "1/3", "2/3", 0.1087], ["Hf", "2h", "1/3", "2/3", 0.3308], ["Zr", "1a", 0, 0, 0]], "relaxed_in": "r²SCAN", "before_relaxation": {"source": "a calculated one from the Alexandria database", "space_group": "P-6m2", "cell": {"a": 3.254, "c": 23.53}, "sites": [["Sc", "2g", 0, 0, 0.2229], ["Sc", "2g", 0, 0, 0.4352], ["Sc", "2h", "1/3", "2/3", 0.1087], ["Hf", "2h", "1/3", "2/3", 0.33], ["Zr", "1a", 0, 0, 0]]}}, "values": {"formation_energy_eV_per_atom": 0.04, "energy_above_hull_meV_per_atom": 46, "cohesive_energy_eV_per_atom": 4.69, "band_gap_eV": 0.0, "states_at_fermi_level_per_eV_per_atom": 0.95, "unenhanced_sommerfeld_coefficient_mJ_per_K2_per_mol_of_atoms": 2.25, "density_g_per_cm3": 5.48, "volume_Å3_per_atom": 24.18, "magnetic_order": "ferromagnetic", "kind_of_order_is_decided_in_this_method": false, "net_moment_μB_per_formula_unit": 2.69, "formation_energy_with_spin_orbit_eV_per_atom": 0.037, "band_gap_with_spin_orbit_eV": 0.0, "states_at_fermi_level_with_spin_orbit_per_eV_per_atom": 0.96, "dimensions_of_bonding": 3, "is_polar": false, "nearest_neighbours_Å": {"Sc–Sc": 3.07, "Sc–Hf": 3.11, "Sc–Zr": 3.19}, "neighbours": {"Sc1": "3 Hf at 3.16 Å and 9 Sc (6 at 3.26 and 3 at 3.31 Å) [anticuboctahedron]", "Sc2": "7 Sc (1 at 3.07 and 6 at 3.26 Å) and 3 Hf at 3.11 Å", "Sc3": "3 Zr at 3.19 Å and 9 Sc (6 at 3.26 and 3 at 3.31 Å) [anticuboctahedron]", "Hf": "6 Sc (3 at 3.11 and 3 at 3.16 Å) and 6 Hf at 3.26 Å [anticuboctahedron]", "Zr": "6 Sc at 3.19 Å and 6 Zr at 3.26 Å [anticuboctahedron]"}, "lowest_mixture_of_other_formulas": [{"formula": "Sc", "share_of_atoms": 0.633}, {"formula": "ScHf5", "space_group": "P-62m", "share_of_atoms": 0.2, "formation_energy_eV_per_atom": -0.006, "structure_is_from": "the Materials Project"}, {"formula": "HfZr2", "space_group": "P6/mmm", "share_of_atoms": 0.167, "formation_energy_eV_per_atom": -0.03, "structure_is_from": "OQMD"}], "energy_above_that_mixture_meV_per_atom": 46}, "notes_on_the_results": {"notes": ["The magnetic order is undecided, since the lowest states are too close to rank with confidence. DFT often gives a metal weak moments that the real one lacks, so this one's may not be real."]}, "run_times": {"relaxation_and_ground_state": ["The learned potential PET-MAD, first guess at the structure, which DFT may not use (9 atoms): 13 s on 4 vCPUs (AMD EPYC).", "r²SCAN single point, 19 runs (9 atoms): from 18 s (242 k-points, light settings) to 73 s (242 k-points, spin-polarised, light settings) on 4 vCPUs (AMD EPYC), summing to 13 min.", "r²SCAN single point, 17 runs (spin-polarised): from 19 s (18 atoms, 121 k-points, light settings) to 2.5 min (36 atoms, 72 k-points, light settings) on 16 vCPUs (AMD EPYC), summing to 17 min.", "r²SCAN relaxation, 3 runs (spin-polarised): from 40 s (9 atoms, 288 k-points, 5 steps) to 2.6 min (18 atoms, 450 k-points, 4 steps) on 16 vCPUs (AMD EPYC), summing to 4.7 min.", "r²SCAN single point, 2 runs (9 atoms, 242 k-points, spin-polarised, light settings): 3.2 to 6.2 min each on 4 vCPUs (AMD EPYC).", "r²SCAN single point, 13 runs (18 atoms, 144 k-points, spin-polarised, light settings): 3.6 to 6.9 min each on 16 vCPUs (AMD EPYC), summing to 65 min.", "r²SCAN single point with band energies (9 atoms, 900 k-points, bands at 106 k-points, spin-polarised): 44 s on 16 vCPUs (AMD EPYC).", "r²SCAN single point with density of states (9 atoms, 162 k-points, 1,296-point k-mesh for the density of states, spin-polarised): 24 s on 16 vCPUs (AMD EPYC).", "r²SCAN+SOC single point with density of states (9 atoms, 162 k-points, 1,296-point k-mesh for the density of states): 73 s on 16 vCPUs (AMD EPYC).", "Together these used 25 vCPU-hours."]}}